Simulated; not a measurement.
{"formula": "Zn8TeSe7", "space_group": "F-43m", "property": "large polarons", "method": {"name": "r²SCAN, by Fröhlich's model and Feynman's solution of it, from the band masses, the Born charges and the vibrations at Γ", "program": "dft", "known_error": "In our tests on six simple semiconductors and halides, the electrons' coupling lay within 20% of the value that follows from measurements in five (listed by Devreese, arXiv:cond-mat/0004497) and was half of it in CuCl (whose measured phonon we took from memory), and holes, edges of d or f bands and compounds of Pb, Bi or Po weren't tested."}, "notes": ["Spin–orbit coupling is left out. Where the edge is made of the p, d or f levels of Te or Se, it can change a mass severalfold, and the other values change with the mass.", "Masses are in electron masses, at the polar phonons' energy from each band edge, and α is the Fröhlich coupling. The model leaves out short-range forces, which can trap a carrier whatever its α.", "The remaining notes are on the crystal's structure and ground state.", "The gap in r²SCAN is typically 20 to 30% too narrow, by our tests.", "With spin–orbit coupling a gap in r²SCAN is usually too narrow, so it needn't be nearer the real one than the gap without."], "values": {"electron_frohlich_coupling": 0.364, "electron_polaron_binding_meV": 11, "electron_polaron_mass_m_e": 0.13, "hole_frohlich_coupling": 0.795, "hole_polaron_binding_meV": 24, "hole_polaron_mass_m_e": 0.77, "mean_longitudinal_polar_phonon_meV": 30}, "structure": {"cell": {"a": 11.449}, "sites": [["Zn", "16e", 0.1299, 0.1299, 0.1299], ["Zn", "16e", 0.6247, 0.6247, 0.6247], ["Te", "4a", 0, 0, 0], ["Se", "4b", 0.5, 0.5, 0.5], ["Se", "24g", 0.5005, 0.25, 0.25]], "relaxed_in": "r²SCAN", "starting_structure": "an ordered model of a disordered alloy, made by putting other elements into a structure from the Materials Project or the Crystallography Open Database and relaxing it with the learned potential PET-OMat"}, "ground_state": {"method": "r²SCAN", "program": "dft", "energy_above_hull_meV_per_atom": 13, "magnetic_order": "none"}, "notes_on_the_results": {"notes": ["ε∞ is 6.63 and ε₀ is 9.72, and 1/ε∞ − 1/ε₀, as a mean over directions, is 0.0481. The longitudinal polar modes that screen most lie at about 30 meV.", "Electrons: the conductivity mass is 0.13, and α uses ⟨√m⟩² = 0.13. Summed over the polar modes, α is 0.36, and with a mean phonon of 30 meV the length √(ħ/2mω) is 31.8 Å. The polaron is bound by 10.9 meV, and its mass is 0.13.", "Holes: the conductivity mass is 0.66, and α uses ⟨√m⟩² = 0.60, over 3 bands. Summed over the polar modes, α is 0.79, and with a mean phonon of 30 meV the length √(ħ/2mω) is 14.6 Å. The polaron is bound by 24.0 meV, and its mass is 0.77. By direction and band, the masses run from about 0.11 to 2.3 or more, so one mass stands for them only roughly."]}, "run_times": {"this_property": ["r²SCAN DFPT Γ-point phonons, permittivity and Born charges with their ground state (16 atoms, 4×4×4 k-mesh, 4×4×4 k-mesh for the density and further k-points of its own for the field's response): 81 s on 16 vCPUs (AMD EPYC).", "r²SCAN single point with band energies (16 atoms, 3×3×3 k-mesh, bands at 49 k-points): 18 s on 16 vCPUs (AMD EPYC).", "Together these used 26 vCPU-minutes."]}}